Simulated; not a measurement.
{"formula": "La4TiO4Se4", "space_group": "C2/m", "property": "infrared spectrum", "method": {"name": "r²SCAN, from the harmonic vibrations at Γ and the Born charges", "program": "dft", "known_error": "In our tests of r²SCAN on 200 measured infrared and Raman lines of 41 crystals, half of the frequencies were within 1.6% and nine in ten within 7%, soft ones worst, but no intensity was compared with a measurement."}, "notes": ["By symmetry, the optical modes are 12Ag + 6Bg, seen in Raman spectra alone; and 6Au + 12Bu, seen in infrared spectra alone.", "Only a few kinds of bond are examined in naming a mode's motion, so it may also stretch others.", "The lines are at their harmonic, transverse frequencies, and a negative one is imaginary. Stability away from Γ wasn't calculated. Intensities are areas, averaged over directions and for a mole of the formula as it's written. A relative one has the largest as 100, and is null where symmetry forbids the line. Brackets give the direction of the field that is absorbed. Only the main shares of the kinetic energy are given."], "caution": "Some of these results are doubtful; see the notes after them.", "structure": {"cell": {"a": 16.536, "b": 3.924, "c": 10.017, "beta": 117.81}, "sites": [["La", "4i", 0.2245, 0, 0.3222], ["La", "4i", 0.4762, 0, 0.6724], ["Ti", "2a", 0, 0, 0], ["O", "4i", 0.0497, 0, 0.2126], ["O", "4i", 0.3176, 0, 0.5914], ["Se", "4i", 0.1154, 0, 0.6292], ["Se", "4i", 0.3854, 0, 0.9823]], "relaxed_in": "r²SCAN", "starting_structure": "a calculated one, made by putting other elements into a structure from the Materials Project or the Crystallography Open Database and relaxing it with the learned potential PET-OMat"}, "values": {"infrared_active_lines": 18, "strongest_line_cm-1": null, "as_calculated_for_the_unstable_structure": {"strongest_line_cm-1": 311, "its_intensity_km_per_mol": 2265, "total_intensity_km_per_mol": 12325, "highest_polar_longitudinal_frequency_cm-1": 611, "lines": [{"frequency_cm-1": -113, "symmetry": "Au (∥ b)", "relative_intensity": 87, "raman_active": false, "kinetic_energy": "Ti 80%, Se 19%"}, {"frequency_cm-1": 67, "symmetry": "Bu (⊥ b)", "relative_intensity": 0, "raman_active": false, "kinetic_energy": "La 44%, Se 39%"}, {"frequency_cm-1": 75, "symmetry": "Bg", "relative_intensity": null, "raman_active": true, "kinetic_energy": "La 65%, Se 33%"}, {"frequency_cm-1": 81, "symmetry": "Ag", "relative_intensity": null, "raman_active": true, "kinetic_energy": "La 73%, Se 22%"}, {"frequency_cm-1": 85, "symmetry": "Au (∥ b)", "relative_intensity": 0, "raman_active": false, "kinetic_energy": "Se 62%, La 27%"}, {"frequency_cm-1": 89, "symmetry": "Bu (⊥ b)", "relative_intensity": 4, "raman_active": false, "kinetic_energy": "La 51%, Se 47%"}, {"frequency_cm-1": 96, "symmetry": "Bu (⊥ b)", "relative_intensity": 10, "raman_active": false, "kinetic_energy": "Se 70%, La 27%"}, {"frequency_cm-1": 99, "symmetry": "Ag", "relative_intensity": null, "raman_active": true, "kinetic_energy": "Se 94%"}, {"frequency_cm-1": 99, "symmetry": "Bg", "relative_intensity": null, "raman_active": true, "kinetic_energy": "La 51%, Se 48%"}, {"frequency_cm-1": 103, "symmetry": "Ag", "relative_intensity": null, "raman_active": true, "kinetic_energy": "La 82%, Se 18%"}, {"frequency_cm-1": 103, "symmetry": "Au (∥ b)", "relative_intensity": 0, "raman_active": false, "kinetic_energy": "La 76%, Se 20%"}, {"frequency_cm-1": 113, "symmetry": "Bg", "relative_intensity": null, "raman_active": true, "kinetic_energy": "La 61%, Se 39%"}, {"frequency_cm-1": 114, "symmetry": "Au (∥ b)", "relative_intensity": 20, "raman_active": false, "kinetic_energy": "Se 65%, La 33%"}, {"frequency_cm-1": 124, "symmetry": "Bg", "relative_intensity": null, "raman_active": true, "kinetic_energy": "Se 80%, La 20%"}, {"frequency_cm-1": 129, "symmetry": "Ag", "relative_intensity": null, "raman_active": true, "kinetic_energy": "Se 70%, La 28%"}, {"frequency_cm-1": 132, "symmetry": "Bu (⊥ b)", "relative_intensity": 26, "raman_active": false, "kinetic_energy": "Se 74%, La 23%"}, {"frequency_cm-1": 142, "symmetry": "Bu (⊥ b)", "relative_intensity": 26, "raman_active": false, "kinetic_energy": "Se 74%, La 25%"}, {"frequency_cm-1": 159, "symmetry": "Ag", "relative_intensity": null, "raman_active": true, "kinetic_energy": "Se 88%"}, {"frequency_cm-1": 167, "symmetry": "Ag", "relative_intensity": null, "raman_active": true, "kinetic_energy": "Se 66%, La 33%"}, {"frequency_cm-1": 172, "symmetry": "Bu (⊥ b)", "relative_intensity": 1, "raman_active": false, "kinetic_energy": "La 90%"}, {"frequency_cm-1": 173, "symmetry": "Ag", "relative_intensity": null, "raman_active": true, "kinetic_energy": "La 72%, Se 27%"}, {"frequency_cm-1": 185, "symmetry": "Ag", "relative_intensity": null, "raman_active": true, "kinetic_energy": "La 88%"}, {"frequency_cm-1": 226, "symmetry": "Bu (⊥ b)", "relative_intensity": 0, "raman_active": false, "kinetic_energy": "Ti 61%, O 16%", "motion": "shifts TiO₂ groups"}, {"frequency_cm-1": 271, "symmetry": "Bu (⊥ b)", "relative_intensity": 31, "raman_active": false, "kinetic_energy": "O 48%, Ti 37%", "motion": "shifts TiO₂ groups"}, {"frequency_cm-1": 311, "symmetry": "Au (∥ b)", "relative_intensity": 100, "raman_active": false, "kinetic_energy": "O 93%", "motion": "stretches La–O"}, {"frequency_cm-1": 315, "symmetry": "Ag", "relative_intensity": null, "raman_active": true, "kinetic_energy": "O 97%", "motion": "stretches La–O"}, {"frequency_cm-1": 317, "symmetry": "Bu (⊥ b)", "relative_intensity": 55, "raman_active": false, "kinetic_energy": "O 69%, Ti 25%", "motion": "stretches La–O"}, {"frequency_cm-1": 342, "symmetry": "Bu (⊥ b)", "relative_intensity": 30, "raman_active": false, "kinetic_energy": "O 87%", "motion": "stretches La–O"}, {"frequency_cm-1": 352, "symmetry": "Ag", "relative_intensity": null, "raman_active": true, "kinetic_energy": "O 94%", "motion": "stretches La–O"}, {"frequency_cm-1": 355, "symmetry": "Bg", "relative_intensity": null, "raman_active": true, "kinetic_energy": "O 98%", "motion": "turns TiO₂ groups"}, {"frequency_cm-1": 371, "symmetry": "Au (∥ b)", "relative_intensity": 7, "raman_active": false, "kinetic_energy": "O 98%", "motion": "stretches La–O"}, {"frequency_cm-1": 401, "symmetry": "Bg", "relative_intensity": null, "raman_active": true, "kinetic_energy": "O 100%", "motion": "stretches La–O"}, {"frequency_cm-1": 431, "symmetry": "Bu (⊥ b)", "relative_intensity": 77, "raman_active": false, "kinetic_energy": "O 90%", "motion": "stretches La–O"}, {"frequency_cm-1": 437, "symmetry": "Ag", "relative_intensity": null, "raman_active": true, "kinetic_energy": "O 97%", "motion": "stretches La–O"}, {"frequency_cm-1": 539, "symmetry": "Bu (⊥ b)", "relative_intensity": 69, "raman_active": false, "kinetic_energy": "O 68%, Ti 30%", "motion": "stretches Ti–O antisymmetrically"}, {"frequency_cm-1": 609, "symmetry": "Ag", "relative_intensity": null, "raman_active": true, "kinetic_energy": "O 99%", "motion": "stretches Ti–O symmetrically"}]}}, "ground_state": {"method": "r²SCAN", "program": "dft", "energy_above_hull_meV_per_atom": 17, "magnetic_order": "none"}, "notes_on_the_results": {"notes": ["The second strongest line, at 113i cm⁻¹, is 87% as strong as the strongest, so a small error could make them change places. No line or strength counts as a value, since the structure is unstable.", "The Born charges, as means over directions and each element's atoms, are 4.27 for La, 5.50 for Ti, −3.09 for O and −2.56 for Se. A line's dipole needn't follow from the mean Born charges, since their principal values run from 3.32 to 5.16 for La, from 2.73 to 8.57 for Ti, from −4.56 to −1.83 for O and from −4.22 to −1.28 for Se.", "An imaginary frequency means that in r²SCAN the crystal would distort along that vibration. Moving the atoms along the vibration at 113i cm⁻¹ would lower the space group to C2.", "The remaining notes are on the crystal's structure and ground state.", "At its size, the gap in r²SCAN is typically 20 to 40% too narrow, by our tests, and can be under half the real one."]}, "run_times": {"this_property": ["r²SCAN DFPT Γ-point phonons, permittivity and Born charges with their ground state (13 atoms, 81 k-points, 375-point k-mesh for the density and further k-points of its own for the field's response): 12 s on one H100 GPU."]}}